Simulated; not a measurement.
{"material": "amorphous Si₀.₈Ti₀.₂O₂ on Ge", "family": "amorphous insulators on silicon, germanium and other cubic channels", "design": {"channel": "Ge", "host": "Si", "guest": "Ti", "share": 0.2, "nitrogen": 0}, "what": "one periodic stack of amorphous Si₀.₈Ti₀.₂O₂ and Ge(001), with two interfaces", "formula": "Ti9Ge88O106Si36", "method": "A stack is periodic, with two abrupt interfaces on Ge(001), and has no native oxide, interlayer, hydrogen or fixed charge. The insulator has just enough extra anions to take the electrons of the faces' cut bonds. The insulator was melted and quenched between the faces by the learned potential PET-MAD, with every mass set to 25 u, under restraints that keep the channel whole, its back bonds free of anions, the anions apart and the film unpolarised. Then r²SCAN relaxed it for up to about eight steps at one k-point, with the channel's inner planes held, and lined up the two sides by the potentials at their atoms. The insulator's edges are medians over 6 cells of the glass alone, which PET-MAD quenched and r²SCAN relaxed. They are from PBE0 with 1/ε∞ of exact exchange, in one snapshot of PET-MAD's zero-point and 300 K vibrations. The channel's edges are HSE06's at r²SCAN's lattice, with the valence edge raised as spin–orbit coupling raises r²SCAN's. The code is our DFT code, but for the channel's lattice and spin–orbit shift and the glass's ε∞, which are VASP's.", "check_against_measurements": {"summary": "This method failed its check, against internal photoemission from one group on 12 channels and photoemission from seven groups on silicon. Between channels, a change in the insulator's conduction edge over the channel's valence edge was 0.68 eV off (root mean square), where 0.5 was allowed and predicting no change gives 0.70. A change of insulator was 0.69 eV off for electrons, against 0.64, and 0.87 for holes, against 0.92. Without silica, both were about twice as far off as predicting no change. Against internal photoemission, the conduction edges of insulators other than silica lay 0.5 eV too low on silicon, on average, and 0.5 eV too high on germanium. Barriers for holes were 0.7 eV too high on average, and Al₂O₃'s and HfO₂'s on silicon 0.9 to 2.3 eV too high. Nine of the alloy channels weren't compared, SiGe among them. The channel's gap, which the barrier for electrons subtracts, is unchecked, as are the density, the permittivity and the bonds.", "properties": {}}, "caveats": ["The potential feels no long-range field, and it sets where the ions near the interface end up, and so the interface's dipole. Melting eight pairs again in r²SCAN moved their mean barriers by up to 0.7 eV, and the standard errors leave that out.", "A stack has a gap if r²SCAN gives it over 0.3 eV at its one k-point. The others are averaged in, and the mean is unsound if they are the majority.", "By our own rule, a cell is partly crystallised if its cations' strongest Bragg peak is over half a perfect crystal's. Glassy ones have 0.15 to 0.4 of it, and some lie between.", "The hybrid's gaps of these glasses can miss those of real films by about 2 eV either way. Silica's is 9.9 eV against a measured 8.9 (Afanas'ev and Stesmans, 2000)."], "this_stack": {"electron_barrier_ev": 2.652, "hole_barrier_ev": 4.487, "r2scan_gap_at_one_k_point_ev": 0.851}, "mean_of_all_stacks": {"electron_barrier_ev": 2.735, "hole_barrier_ev": 4.405, "percent_with_a_gap": 80.0}, "partly_crystallised": false, "strongest_bragg_peak_of_the_cations": 0.227, "mean_atom_of_the_channel_faces": {"bonds_to_insulator_anions": 2.0, "bonds_to_insulator_cations": 0.0, "bonds_along_the_face": 0.0, "share_with_under_four_bonds": 0.0}, "largest_force_left_ev_angstrom": 0.081, "quench_ps": 13.8, "structure_from_learned_potential": {"lattice_angstrom": [[11.361, 0.0, 0.0], [0.0, 11.361, 0.0], [0.0, 0.0, 33.186]], "sites_fractional": [["Ge", 0.9708, 0.9815, 0.4266], ["Ge", 0.2887, 0.25, 0.4258], ["Ge", 0.0391, 0.5018, 0.4273], ["Ge", 0.2386, 0.722, 0.4363], ["Ge", 0.485, 0.9825, 0.4267], ["Ge", 0.7793, 0.2693, 0.4325], ["Ge", 0.4812, 0.4679, 0.427], ["Ge", 0.7787, 0.7543, 0.422], ["Ge", 0.1423, 0.3632, 0.3849], ["Ge", 0.3942, 0.1231, 0.3803], ["Ge", 0.1342, 0.8731, 0.3914], ["Ge", 0.3745, 0.6199, 0.3877], ["Ge", 0.6351, 0.3723, 0.3873], ["Ge", 0.8805, 0.1321, 0.3843], ["Ge", 0.6247, 0.865, 0.3857], ["Ge", 0.8912, 0.6115, 0.3841], ["Ge", 0.0062, 0.2516, 0.3421], ["Ge", 0.2512, 0.9998, 0.3442], ["Ge", 0.0081, 0.7524, 0.3441], ["Ge", 0.2525, 0.5001, 0.3425], ["Ge", 0.5113, 0.2558, 0.3412], ["Ge", 0.7468, 0.0025, 0.3439], ["Ge", 0.4974, 0.7452, 0.3434], ["Ge", 0.7519, 0.5, 0.3432], ["Ge", 0.125, 0.125, 0.2995], ["Ge", 0.375, 0.375, 0.2995], ["Ge", 0.125, 0.625, 0.2995], ["Ge", 0.375, 0.875, 0.2995], ["Ge", 0.625, 0.125, 0.2995], ["Ge", 0.875, 0.375, 0.2995], ["Ge", 0.625, 0.625, 0.2995], ["Ge", 0.875, 0.875, 0.2995], ["Ge", 0.0, 0.0, 0.2568], ["Ge", 0.25, 0.25, 0.2568], ["Ge", 0.0, 0.5, 0.2568], ["Ge", 0.25, 0.75, 0.2568], ["Ge", 0.5, 0.0, 0.2568], ["Ge", 0.75, 0.25, 0.2568], ["Ge", 0.5, 0.5, 0.2568], ["Ge", 0.75, 0.75, 0.2568], ["Ge", 0.125, 0.375, 0.214], ["Ge", 0.375, 0.125, 0.214], ["Ge", 0.125, 0.875, 0.214], ["Ge", 0.375, 0.625, 0.214], ["Ge", 0.625, 0.375, 0.214], ["Ge", 0.875, 0.125, 0.214], ["Ge", 0.625, 0.875, 0.214], ["Ge", 0.875, 0.625, 0.214], ["Ge", 0.0, 0.25, 0.1712], ["Ge", 0.25, 0.0, 0.1712], ["Ge", 0.0, 0.75, 0.1712], ["Ge", 0.25, 0.5, 0.1712], ["Ge", 0.5, 0.25, 0.1712], ["Ge", 0.75, 0.0, 0.1712], ["Ge", 0.5, 0.75, 0.1712], ["Ge", 0.75, 0.5, 0.1712], ["Ge", 0.125, 0.125, 0.1284], ["Ge", 0.375, 0.375, 0.1284], ["Ge", 0.125, 0.625, 0.1284], ["Ge", 0.375, 0.875, 0.1284], ["Ge", 0.625, 0.125, 0.1284], ["Ge", 0.875, 0.375, 0.1284], ["Ge", 0.625, 0.625, 0.1284], ["Ge", 0.875, 0.875, 0.1284], ["Ge", 0.9991, 0.0087, 0.0844], ["Ge", 0.2484, 0.2457, 0.0839], ["Ge", 0.9925, 0.5027, 0.0837], ["Ge", 0.2438, 0.7572, 0.0881], ["Ge", 0.5026, 0.0036, 0.0857], ["Ge", 0.7425, 0.2563, 0.084], ["Ge", 0.4969, 0.5013, 0.0871], ["Ge", 0.7582, 0.7427, 0.0857], ["Ge", 0.1101, 0.3682, 0.0438], ["Ge", 0.3835, 0.1267, 0.0401], ["Ge", 0.1357, 0.8867, 0.0436], ["Ge", 0.3701, 0.6328, 0.0499], ["Ge", 0.6141, 0.3831, 0.0407], ["Ge", 0.8679, 0.1342, 0.0418], ["Ge", 0.6301, 0.8703, 0.0485], ["Ge", 0.8771, 0.628, 0.0354], ["Ge", 0.9837, 0.2587, 0.9947], ["Ge", 0.3006, 0.9639, 0.0008], ["Ge", 0.0029, 0.7832, 0.9983], ["Ge", 0.2481, 0.4987, 0.0131], ["Ge", 0.4627, 0.2878, 0.995], ["Ge", 0.7736, 0.9695, 0.0075], ["Ge", 0.5007, 0.7493, 0.0087], ["Ge", 0.7012, 0.5381, 0.9978], ["Ti", 0.5232, 0.3725, 0.7806], ["Si", 0.3321, 0.3162, 0.9148], ["O", 0.1786, 0.307, 0.5597], ["O", 0.5825, 0.5118, 0.87], ["O", 0.2998, 0.4554, 0.9093], ["O", 0.8037, 0.4238, 0.7295], ["O", 0.6308, 0.0575, 0.7783], ["Si", 0.547, 0.9631, 0.8691], ["O", 0.7786, 0.0736, 0.717], ["O", 0.1183, 0.6255, 0.4433], ["O", 0.5443, 0.0171, 0.4732], ["O", 0.2457, 0.8469, 0.8944], ["Si", 0.9821, 0.7805, 0.6831], ["O", 0.3626, 0.4058, 0.9976], ["O", 0.2524, 0.7291, 0.7056], ["Si", 0.4164, 0.8779, 0.61], ["Si", 0.6789, 0.9286, 0.7921], ["O", 0.8154, 0.5572, 0.5968], ["O", 0.6497, 0.0363, 0.8908], ["Ti", 0.7121, 0.0939, 0.5821], ["Si", 0.6231, 0.6272, 0.4914], ["Si", 0.8069, 0.6006, 0.5509], ["O", 0.462, 0.2341, 0.7997], ["O", 0.3361, 0.4256, 0.5995], ["O", 0.6771, 0.5763, 0.5329], ["Si", 0.9061, 0.0133, 0.7097], ["Si", 0.2962, 0.2954, 0.5864], ["O", 0.195, 0.5549, 0.7563], ["O", 0.829, 0.1677, 0.7869], ["O", 0.1868, 0.3051, 0.7639], ["O", 0.138, 0.1977, 0.6898], ["Si", 0.1619, 0.1233, 0.9407], ["Si", 0.4349, 0.0885, 0.5588], ["Si", 0.0425, 0.0084, 0.5134], ["O", 0.0862, 0.7942, 0.9536], ["O", 0.9696, 0.9097, 0.5371], ["O", 0.0346, 0.4183, 0.4725], ["O", 0.0237, 0.2201, 0.6128], ["Ti", 0.2092, 0.1576, 0.7422], ["O", 0.3869, 0.6979, 0.8534], ["Si", 0.5928, 0.3209, 0.6336], ["O", 0.465, 0.5937, 0.6321], ["O", 0.0944, 0.849, 0.6643], ["O", 0.0343, 0.4332, 0.7259], ["O", 0.0207, 0.8624, 0.8819], ["Si", 0.247, 0.5792, 0.9255], ["Ti", 0.2728, 0.9052, 0.7651], ["O", 0.8208, 0.9383, 0.7977], ["O", 0.2365, 0.0495, 0.7837], ["O", 0.3429, 0.9398, 0.4479], ["O", 0.68, 0.3789, 0.6669], ["O", 0.6515, 0.8354, 0.7571], ["O", 0.2597, 0.4103, 0.6978], ["Ti", 0.5567, 0.6944, 0.6598], ["Si", 0.2819, 0.0224, 0.483], ["O", 0.874, 0.0373, 0.905], ["O", 0.4192, 0.4669, 0.8065], ["Ti", 0.3998, 0.7112, 0.5267], ["O", 0.6492, 0.2561, 0.7387], ["O", 0.5605, 0.4512, 0.7325], ["O", 0.7176, 0.1459, 0.4552], ["O", 0.2655, 0.223, 0.6267], ["Si", 0.8337, 0.8793, 0.5469], ["O", 0.8784, 0.8615, 0.44], ["O", 0.7771, 0.1471, 0.5389], ["O", 0.9291, 0.3365, 0.9512], ["O", 0.9762, 0.0579, 0.4733], ["O", 0.6575, 0.3937, 0.8099], ["O", 0.7512, 0.9214, 0.5091], ["O", 0.9061, 0.5086, 0.6654], ["O", 0.1682, 0.7849, 0.7751], ["O", 0.2599, 0.0283, 0.9547], ["O", 0.4211, 0.8485, 0.7693], ["O", 0.5982, 0.6495, 0.9817], ["Si", 0.1199, 0.7863, 0.906], ["Si", 0.7464, 0.0749, 0.9228], ["Si", 0.8329, 0.6066, 0.6417], ["O", 0.4018, 0.2257, 0.5632], ["Si", 0.4622, 0.2051, 0.8473], ["O", 0.144, 0.6443, 0.8981], ["O", 0.3827, 0.3598, 0.4472], ["O", 0.611, 0.8909, 0.833], ["O", 0.7022, 0.0073, 0.9629], ["Si", 0.1583, 0.684, 0.7401], ["O", 0.9245, 0.2845, 0.6801], ["O", 0.4497, 0.2801, 0.9416], ["O", 0.537, 0.7382, 0.5009], ["O", 0.5663, 0.4142, 0.5973], ["O", 0.9881, 0.051, 0.8341], ["O", 0.5487, 0.6604, 0.7902], ["O", 0.1857, 0.5593, 0.9693], ["Si", 0.6515, 0.389, 0.8592], ["Ti", 0.3217, 0.2764, 0.675], ["O", 0.7264, 0.4494, 0.9548], ["O", 0.1638, 0.9521, 0.4959], ["O", 0.4072, 0.8577, 0.9847], ["O", 0.9862, 0.0407, 0.7512], ["O", 0.3479, 0.1829, 0.7194], ["O", 0.5752, 0.0728, 0.5487], ["O", 0.7307, 0.6716, 0.4636], ["Si", 0.9104, 0.0501, 0.794], ["O", 0.9581, 0.3128, 0.5402], ["Si", 0.9934, 0.0041, 0.8804], ["O", 0.4212, 0.0179, 0.6007], ["O", 0.6584, 0.2035, 0.6178], ["O", 0.3137, 0.8574, 0.6423], ["Si", 0.3702, 0.7757, 0.8941], ["O", 0.8309, 0.7395, 0.5514], ["O", 0.8987, 0.5282, 0.5235], ["O", 0.1007, 0.0765, 0.9003], ["O", 0.5376, 0.8295, 0.63], ["O", 0.9156, 0.7221, 0.6453], ["O", 0.3834, 0.8124, 0.5682], ["O", 0.2916, 0.7174, 0.4863], ["O", 0.8941, 0.8735, 0.7045], ["O", 0.249, 0.154, 0.4662], ["O", 0.7849, 0.9488, 0.5869], ["Si", 0.454, 0.5037, 0.5943], ["O", 0.7767, 0.3788, 0.8837], ["Si", 0.5293, 0.7612, 0.7565], ["Si", 0.721, 0.1437, 0.7549], ["O", 0.7058, 0.6418, 0.6605], ["Si", 0.7965, 0.3454, 0.9312], ["O", 0.4725, 0.2944, 0.658], ["O", 0.4574, 0.0633, 0.8535], ["O", 0.218, 0.2532, 0.9351], ["O", 0.3581, 0.0319, 0.5235], ["O", 0.245, 0.9559, 0.7126], ["Ti", 0.6793, 0.06, 0.499], ["Si", 0.918, 0.4133, 0.7003], ["O", 0.0294, 0.6901, 0.718], ["Si", 0.6739, 0.3835, 0.7152], ["O", 0.7439, 0.2127, 0.9361], ["O", 0.5465, 0.5229, 0.471], ["O", 0.0651, 0.1362, 0.9767], ["Ti", 0.4859, 0.5876, 0.833], ["O", 0.479, 0.8679, 0.8974], ["O", 0.5769, 0.2689, 0.8681], ["O", 0.8826, 0.8758, 0.9868], ["O", 0.356, 0.6742, 0.9293], ["O", 0.9645, 0.0651, 0.6693], ["O", 0.5099, 0.7144, 0.7111], ["O", 0.816, 0.3571, 0.4752], ["Si", 0.1721, 0.4247, 0.7364], ["Si", 0.2284, 0.8493, 0.6797], ["O", 0.3496, 0.2609, 0.8705], ["Si", 0.0199, 0.1947, 0.6612], ["O", 0.0717, 0.111, 0.5449], ["Si", 0.0549, 0.2385, 0.5652], ["Si", 0.9258, 0.4011, 0.5036], ["O", 0.4333, 0.574, 0.5524]]}, "structure_after_r2scan": {"lattice_angstrom": [[11.361, 0.0, 0.0], [0.0, 11.361, 0.0], [0.0, 0.0, 33.186]], "sites_fractional": [["Ge", 0.9664, 0.9839, 0.4233], ["Ge", 0.2828, 0.2526, 0.4248], ["Ge", 0.0284, 0.5039, 0.4252], ["Ge", 0.2296, 0.7222, 0.4339], ["Ge", 0.478, 0.996, 0.4259], ["Ge", 0.7738, 0.2592, 0.4287], ["Ge", 0.4758, 0.4686, 0.4247], ["Ge", 0.7718, 0.7597, 0.4218], ["Ge", 0.1368, 0.366, 0.3849], ["Ge", 0.3852, 0.1264, 0.3786], ["Ge", 0.1297, 0.8744, 0.3912], ["Ge", 0.3703, 0.622, 0.3874], ["Ge", 0.629, 0.3694, 0.3869], ["Ge", 0.8804, 0.1331, 0.3808], ["Ge", 0.6183, 0.8714, 0.3873], ["Ge", 0.8809, 0.6148, 0.3838], ["Ge", 0.0073, 0.2534, 0.3403], ["Ge", 0.2477, 0.9971, 0.343], ["Ge", 0.0056, 0.7509, 0.3438], ["Ge", 0.2513, 0.4995, 0.3419], ["Ge", 0.5083, 0.2542, 0.3399], ["Ge", 0.7439, 0.0019, 0.3432], ["Ge", 0.4969, 0.7465, 0.3433], ["Ge", 0.7482, 0.4974, 0.3425], ["Ge", 0.125, 0.125, 0.2995], ["Ge", 0.375, 0.375, 0.2995], ["Ge", 0.125, 0.625, 0.2995], ["Ge", 0.375, 0.875, 0.2995], ["Ge", 0.625, 0.125, 0.2995], ["Ge", 0.875, 0.375, 0.2995], ["Ge", 0.625, 0.625, 0.2995], ["Ge", 0.875, 0.875, 0.2995], ["Ge", 0.0, 0.0, 0.2568], ["Ge", 0.25, 0.25, 0.2568], ["Ge", 0.0, 0.5, 0.2568], ["Ge", 0.25, 0.75, 0.2568], ["Ge", 0.5, 0.0, 0.2568], ["Ge", 0.75, 0.25, 0.2568], ["Ge", 0.5, 0.5, 0.2568], ["Ge", 0.75, 0.75, 0.2568], ["Ge", 0.125, 0.375, 0.214], ["Ge", 0.375, 0.125, 0.214], ["Ge", 0.125, 0.875, 0.214], ["Ge", 0.375, 0.625, 0.214], ["Ge", 0.625, 0.375, 0.214], ["Ge", 0.875, 0.125, 0.214], ["Ge", 0.625, 0.875, 0.214], ["Ge", 0.875, 0.625, 0.214], ["Ge", 0.0, 0.25, 0.1712], ["Ge", 0.25, 0.0, 0.1712], ["Ge", 0.0, 0.75, 0.1712], ["Ge", 0.25, 0.5, 0.1712], ["Ge", 0.5, 0.25, 0.1712], ["Ge", 0.75, 0.0, 0.1712], ["Ge", 0.5, 0.75, 0.1712], ["Ge", 0.75, 0.5, 0.1712], ["Ge", 0.125, 0.125, 0.1284], ["Ge", 0.375, 0.375, 0.1284], ["Ge", 0.125, 0.625, 0.1284], ["Ge", 0.375, 0.875, 0.1284], ["Ge", 0.625, 0.125, 0.1284], ["Ge", 0.875, 0.375, 0.1284], ["Ge", 0.625, 0.625, 0.1284], ["Ge", 0.875, 0.875, 0.1284], ["Ge", 0.0002, 0.0084, 0.0841], ["Ge", 0.2473, 0.2457, 0.0839], ["Ge", 0.9915, 0.502, 0.0836], ["Ge", 0.2438, 0.7575, 0.0884], ["Ge", 0.5018, 0.0045, 0.0859], ["Ge", 0.7427, 0.2559, 0.0844], ["Ge", 0.4967, 0.5003, 0.0873], ["Ge", 0.7576, 0.7434, 0.0855], ["Ge", 0.1092, 0.3677, 0.043], ["Ge", 0.381, 0.1256, 0.0397], ["Ge", 0.135, 0.8844, 0.043], ["Ge", 0.3695, 0.6321, 0.05], ["Ge", 0.6136, 0.3814, 0.0405], ["Ge", 0.8671, 0.1334, 0.0416], ["Ge", 0.6284, 0.8712, 0.048], ["Ge", 0.8747, 0.6263, 0.0345], ["Ge", 0.9832, 0.2555, 0.9944], ["Ge", 0.2984, 0.963, 0.0004], ["Ge", 0.0001, 0.7822, 0.9987], ["Ge", 0.2489, 0.4975, 0.0133], ["Ge", 0.4604, 0.2878, 0.9955], ["Ge", 0.7726, 0.9699, 0.0068], ["Ge", 0.4996, 0.748, 0.0087], ["Ge", 0.6986, 0.5356, 0.9977], ["Ti", 0.5179, 0.3762, 0.7817], ["Si", 0.3301, 0.3154, 0.9156], ["O", 0.1669, 0.2974, 0.5576], ["O", 0.5879, 0.5181, 0.8691], ["O", 0.2994, 0.4549, 0.9102], ["O", 0.7924, 0.4257, 0.7264], ["O", 0.6241, 0.0571, 0.7777], ["Si", 0.5451, 0.9644, 0.869], ["O", 0.7695, 0.0618, 0.7159], ["O", 0.1057, 0.63, 0.4397], ["O", 0.5215, 0.0642, 0.4706], ["O", 0.2451, 0.8464, 0.8949], ["Si", 0.9727, 0.7694, 0.6806], ["O", 0.364, 0.4082, 0.996], ["O", 0.2418, 0.7145, 0.7029], ["Si", 0.4079, 0.8723, 0.6086], ["Si", 0.6693, 0.9272, 0.7913], ["O", 0.8113, 0.5522, 0.5919], ["O", 0.6543, 0.0332, 0.8884], ["Ti", 0.7017, 0.0972, 0.5779], ["Si", 0.6113, 0.6309, 0.4893], ["Si", 0.7942, 0.6019, 0.5471], ["O", 0.4586, 0.2369, 0.8001], ["O", 0.321, 0.4202, 0.5977], ["O", 0.6604, 0.5835, 0.5321], ["Si", 0.8969, 0.0026, 0.7079], ["Si", 0.2836, 0.2886, 0.5849], ["O", 0.1831, 0.5437, 0.7546], ["O", 0.8257, 0.1623, 0.7844], ["O", 0.1731, 0.2962, 0.7616], ["O", 0.1232, 0.1907, 0.688], ["Si", 0.1601, 0.1212, 0.9398], ["Si", 0.4251, 0.0832, 0.5585], ["Si", 0.031, 0.0114, 0.5095], ["O", 0.0827, 0.7939, 0.9534], ["O", 0.9536, 0.9073, 0.5284], ["O", 0.0238, 0.4193, 0.4704], ["O", 0.0082, 0.2201, 0.6118], ["Ti", 0.1954, 0.1485, 0.74], ["O", 0.3898, 0.7044, 0.8529], ["Si", 0.5796, 0.3181, 0.6313], ["O", 0.4487, 0.5919, 0.6296], ["O", 0.0855, 0.8362, 0.6615], ["O", 0.0245, 0.4253, 0.7211], ["O", 0.0213, 0.861, 0.881], ["Si", 0.2475, 0.5794, 0.9259], ["Ti", 0.2617, 0.8957, 0.7633], ["O", 0.8113, 0.9345, 0.7977], ["O", 0.2238, 0.0405, 0.7811], ["O", 0.3398, 0.9429, 0.4473], ["O", 0.6645, 0.3762, 0.6651], ["O", 0.6422, 0.8369, 0.7553], ["O", 0.2504, 0.4009, 0.6958], ["Ti", 0.5473, 0.6887, 0.6566], ["Si", 0.2761, 0.0246, 0.4819], ["O", 0.8759, 0.0365, 0.9044], ["O", 0.4175, 0.4698, 0.8093], ["Ti", 0.3849, 0.708, 0.5248], ["O", 0.6472, 0.2511, 0.7363], ["O", 0.5498, 0.4444, 0.7318], ["O", 0.7281, 0.1236, 0.4492], ["O", 0.2506, 0.2156, 0.6249], ["Si", 0.8196, 0.88, 0.5414], ["O", 0.8771, 0.8633, 0.4385], ["O", 0.7576, 0.1539, 0.533], ["O", 0.9256, 0.3364, 0.9519], ["O", 0.9737, 0.0667, 0.4689], ["O", 0.656, 0.3944, 0.8093], ["O", 0.729, 0.9197, 0.5052], ["O", 0.894, 0.4936, 0.66], ["O", 0.1581, 0.7743, 0.7724], ["O", 0.2576, 0.0263, 0.954], ["O", 0.4111, 0.8398, 0.7665], ["O", 0.5959, 0.647, 0.9815], ["Si", 0.119, 0.7855, 0.9063], ["Si", 0.7474, 0.0731, 0.9217], ["Si", 0.8233, 0.596, 0.6376], ["O", 0.3925, 0.221, 0.5628], ["Si", 0.4604, 0.2088, 0.848], ["O", 0.1451, 0.644, 0.8983], ["O", 0.3764, 0.3632, 0.4455], ["O", 0.5994, 0.8891, 0.8317], ["O", 0.7027, 0.0052, 0.9615], ["Si", 0.1478, 0.6724, 0.7378], ["O", 0.9067, 0.2725, 0.68], ["O", 0.4472, 0.2756, 0.942], ["O", 0.5188, 0.7379, 0.4973], ["O", 0.5513, 0.4122, 0.5955], ["O", 0.9836, 0.0457, 0.8324], ["O", 0.547, 0.6568, 0.7875], ["O", 0.1872, 0.5618, 0.9697], ["Si", 0.6525, 0.3926, 0.8588], ["Ti", 0.3101, 0.2664, 0.6731], ["O", 0.721, 0.4462, 0.9544], ["O", 0.1554, 0.9575, 0.4941], ["O", 0.4039, 0.8553, 0.9845], ["O", 0.9776, 0.029, 0.7494], ["O", 0.3344, 0.172, 0.7173], ["O", 0.5645, 0.0644, 0.548], ["O", 0.7222, 0.679, 0.4639], ["Si", 0.904, 0.0431, 0.7926], ["O", 0.9465, 0.3186, 0.5392], ["Si", 0.9936, 0.0026, 0.8792], ["O", 0.4099, 0.0132, 0.6006], ["O", 0.6495, 0.204, 0.6147], ["O", 0.3077, 0.8468, 0.6414], ["Si", 0.3704, 0.7775, 0.8945], ["O", 0.8187, 0.741, 0.549], ["O", 0.8776, 0.5283, 0.5171], ["O", 0.1015, 0.0762, 0.8984], ["O", 0.5314, 0.8246, 0.6272], ["O", 0.9055, 0.7108, 0.6432], ["O", 0.3735, 0.8085, 0.5667], ["O", 0.2761, 0.7182, 0.485], ["O", 0.8855, 0.863, 0.7021], ["O", 0.2462, 0.1574, 0.4659], ["O", 0.7789, 0.9547, 0.5815], ["Si", 0.4378, 0.5003, 0.5921], ["O", 0.7772, 0.3796, 0.8833], ["Si", 0.5233, 0.7578, 0.754], ["Si", 0.7159, 0.1384, 0.7531], ["O", 0.6943, 0.6298, 0.655], ["Si", 0.7944, 0.3445, 0.9309], ["O", 0.4603, 0.285, 0.6552], ["O", 0.4574, 0.0674, 0.8543], ["O", 0.2155, 0.2519, 0.9354], ["O", 0.3465, 0.027, 0.5239], ["O", 0.2331, 0.9423, 0.7107], ["Ti", 0.6675, 0.0639, 0.4948], ["Si", 0.9052, 0.4056, 0.6973], ["O", 0.0192, 0.6786, 0.7154], ["Si", 0.6634, 0.3791, 0.7135], ["O", 0.7431, 0.2111, 0.9344], ["O", 0.5435, 0.5225, 0.4684], ["O", 0.0611, 0.1327, 0.9749], ["Ti", 0.4884, 0.5932, 0.8331], ["O", 0.4775, 0.8717, 0.8983], ["O", 0.5746, 0.2747, 0.8682], ["O", 0.8829, 0.8777, 0.9868], ["O", 0.358, 0.6733, 0.9287], ["O", 0.953, 0.0557, 0.6671], ["O", 0.5063, 0.7098, 0.7086], ["O", 0.8084, 0.3451, 0.4721], ["Si", 0.1603, 0.415, 0.7338], ["Si", 0.2189, 0.8358, 0.6777], ["O", 0.3471, 0.2628, 0.8709], ["Si", 0.0047, 0.1873, 0.6597], ["O", 0.0448, 0.1086, 0.5442], ["Si", 0.0391, 0.2376, 0.5638], ["Si", 0.9133, 0.3993, 0.5004], ["O", 0.4179, 0.5687, 0.5497]]}, "definitions": "The barrier for holes is the channel's valence edge less the insulator's, and that for electrons is the insulator's conduction edge less the channel's. By our own rule, the glass's valence edge passes over one filled level for every 20 anions, which in oxides usually puts it 0.2 to 0.7 eV under the highest, and with nitrogen can put it further. Its conduction edge passes over up to as many empty levels that are spread over fewer than ten atoms.", "run_times": ["r²SCAN and HSE06 on the channel's crystal in our DFT code (8 atoms): 44 s on 16 vCPUs (Intel Xeon).", "melt, quench and vibrations of the glass with PET-MAD, 6 runs (120 atoms): 1,881 to 2,859 s each on 4 vCPUs (AMD EPYC).", "r²SCAN relaxation of the glass in our DFT code, 6 runs (120 atoms): 203 to 392 s each on 16 vCPUs (AMD EPYC).", "levels of the glass in our DFT code, once with HSE06 and twice with dielectric-dependent PBE0, 6 runs (120 atoms): 291 to 526 s each on 16 vCPUs (AMD EPYC, Intel Xeon).", "melt and quench of the insulator on the channel with PET-MAD, 10 runs (239 atoms): 652 to 1,787 s each on 16 vCPUs (AMD EPYC, Intel Xeon).", "r²SCAN relaxation of the stack in our DFT code, 10 runs (239 atoms): 245 to 941 s each on 16 vCPUs (AMD EPYC, Intel Xeon)."]}